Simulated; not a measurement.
{"formula": "ScCuAuGa", "space_group": "F-43m", "property": "optical response and colour of a metal", "method": {"name": "r²SCAN", "program": "dft", "known_error": "In our tests on 21 metals, its reflectance near 633 nm missed the measured one by 4 percentage points in the median, but by 19 to 28 in copper, TiN and AuAl₂, and in an earlier test by 38 in VN."}, "notes": ["The spectrum is that of independent particles, without local fields or spin–orbit coupling. The free electrons' damping isn't calculated, but taken as 0.1 eV. The transitions between bands are smeared by 0.1 eV, and their lifetimes, which would smooth peaks and dips, are left out.", "A reflectance is a flat surface's at normal incidence, and the colour is that of its mirror reflection in daylight. They and ε are means over polarisations. The film is free-standing and has that mean ε, and the sunlight is AM1.5G. The sphere is far smaller than the wavelength, and a value for a range is a mean over photon energy.", "r²SCAN puts the filled d bands of Cu and Au too high, so any transitions from them begin too low, in a true metal by some tenths of an eV.", "The lowest plasmon is taken as the first energy at which ε₁ rises through zero with an ε₂ under 2, or under 5 if that zero is sharp. The strongest peak of energy loss can lie far higher. Over 8 eV ε₁ often grazes zero, so the plasmon can be many eV wide, and another zero could have counted. Its energy hasn't been tested against measurement."], "structure": {"cell": {"a": 6.367}, "sites": [["Sc", "4a", 0, 0, 0], ["Cu", "4c", 0.25, 0.25, 0.25], ["Au", "4d", 0.75, 0.75, 0.75], ["Ga", "4b", 0.5, 0.5, 0.5]], "relaxed_in": "r²SCAN", "starting_structure": "a calculated one from the Open Quantum Materials Database"}, "values": {"unscreened_plasma_energy_of_free_electrons_eV": 5.12, "lowest_plasmon_eV": 13.52, "interband_onset_eV": null, "reflectance_percent": {"450 nm": 46, "550 nm": 60, "633 nm": 69, "650 nm": 68}, "permittivity_at_633_nm": {"ε1": -14, "ε2": 25}, "interband_ε2": {"0.5 eV": 5.3, "0.75 eV": 19, "1 eV": 16, "1.25 eV": 31, "1.5 eV": 39, "2 eV": 21, "3 eV": 9.2, "5 eV": 9.4}, "plasmonic_quality_−ε1/ε2_at_633_nm": 0.56, "colour_CIELAB": {"L*": 82, "a*": 2, "b*": 14, "C*": 14}, "sunlight_absorbed_by_an_opaque_piece_percent": 41, "daylight_through_a_10_nm_film_percent": 27, "absorption_of_a_small_sphere_in_water_um2_per_um3": {"400 to 700 nm": 20, "700 to 1350 nm": 4.0}, "mean_interband_ε2_from_800_to_2500_nm": 23}, "ground_state": {"method": "r²SCAN", "program": "dft", "energy_above_hull_meV_per_atom": 103, "magnetic_order": "none"}, "notes_on_the_results": {"notes": ["The mean ε₁ first rises through zero at 0.93 eV, but with an ε₂ of 20 that is too damped to count as a plasmon. The lowest zero that is sharp, or has little loss, is the plasmon at 13.52 eV.", "Up to 8 eV, the mean ε₂ of the transitions between bands has local peaks of 40 at 1.6 eV, 14 at 4.0 eV and 7.0 at 7.5 eV. It is already over 1 at 0.3 eV, the lowest energy that is looked at, so no onset is given. A clear window, in which it stays under 1 just above the plasmon, is looked for only where the plasmon lies under 5 eV.", "Between 0.5 and 5 eV, a small sphere of it in water absorbs with its most prominent peak at 4.88 eV, where its cross-section for each volume is 54 μm² per μm³ and ε is −1.1 + 9.0i. The sphere's plasmon needs ε₁ near −3.5 and a small ε₂."]}, "run_times": {"this_property": ["r²SCAN single point with independent-particle optics (4 atoms, 1,024 k-points, 58 bands, k·p interpolation between the k-points): 29 s on 4 vCPUs (AMD EPYC)."]}}